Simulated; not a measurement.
{"material": "amorphous Ga₀.₈Nb₀.₂O₁.₇ on monolayer MoS₂", "family": "amorphous insulators on monolayer channels", "design": {"channel": "MoS2", "host": "Ga", "guest": "Nb", "share": 0.2, "nitrogen": 0}, "what": "one periodic stack of amorphous Ga₀.₈Nb₀.₂O₁.₇ and monolayer MoS₂, with two interfaces", "formula": "Ga40Mo12Nb10H8O89S24", "method": "A stack is periodic, with one perfect trigonal prismatic sheet of 12 formula units between the two faces of a film of the insulator. The film was melted and quenched alone by the learned potential PET-MAD, with every mass set to 25 u, and four hydrogens on each face, which extra anions balance (two H₂O in an oxide). Restraints kept it within 21 Å, the anions apart, and each hydrogen on an anion near its face. That potential, with D3's dispersion, laid the sheet on the film and set the stack's height. Then r²SCAN+rVV10 relaxed its atoms for up to about eight steps at Γ, and r²SCAN at one other k-point lined up the sheet and the film's middle by the potentials at their atoms. The insulator's edges are medians over 6 cells of the glass alone, which PET-MAD quenched and r²SCAN relaxed. They are from PBE0 with 1/ε∞ of exact exchange, in one snapshot of PET-MAD's zero-point and 300 K vibrations. The sheet is cut from the 2H crystal, as r²SCAN+rVV10 relaxes that. Its edges are the free sheet's in HSE06, each moved as spin–orbit coupling moves r²SCAN's. The code is our DFT code, but for the crystal, the spin–orbit shifts and the glass's ε∞, which are VASP's.", "check_against_measurements": {"summary": "This method failed its check, against 20 barriers for holes by photoemission on MoS₂ and WS₂ of one or more layers. A change of insulator was 1.31 eV off (root mean square), where 0.5 was allowed and predicting no change gives 1.28. The values were 1.0 eV off, and the worst, one each of TiO₂ and ZnO, 2.5 eV. Three changes of channel on silica were 0.95 eV off, against 0.57. Six conduction edges by internal photoemission were from 0.4 eV too low to 1.4 eV too high. These figures are from before hydrogen was tethered to the anions in the melt. The channel's gap, which the barrier for electrons subtracts, is unchecked, as are the density, the permittivity and the bonds.", "properties": {}}, "caveats": ["The barriers rest on the dipoles of the film's faces, which the potential and the assumed amount of hydrogen set, and the standard errors leave that out. The potential feels no long-range field, and nothing keeps a film unpolarised. So a stack's barriers are for the film's middle, between faces whose own can differ by 2 eV. An insulator that is grown on a sheet may meet it quite differently, and its screening of the sheet's gap isn't included.", "A stack has a gap if r²SCAN gives it over 0.3 eV at its one k-point. The others are averaged in, and the mean is unsound if they are the majority.", "By our own rule, a cell is partly crystallised if its cations' strongest Bragg peak is over half a perfect crystal's. Glassy ones have 0.15 to 0.4 of it, and some lie between.", "The hybrid's gaps of these glasses can miss those of real films by about 2 eV either way. Silica's is 9.9 eV against a measured 8.9 (Afanas'ev and Stesmans, 2000).", "The quick quench leaves defects in some films, such as molecules of water, or silicon with under four anions."], "this_stack": {"electron_barrier_ev": 1.205, "hole_barrier_ev": 2.113, "r2scan_gap_at_one_k_point_ev": 2.125}, "mean_of_all_stacks": {"electron_barrier_ev": 0.733, "hole_barrier_ev": 2.585, "percent_with_a_gap": 100.0}, "partly_crystallised": false, "strongest_bragg_peak_of_the_cations": 0.229, "closest_pair_across_without_hydrogen": {"atoms": "S–O", "angstrom": 2.98}, "hydrogens_on_no_anion": 0, "oxygens_with_two_or_more_hydrogens": 0, "quench_ps": 15.0, "structure_from_learned_potential": {"lattice_angstrom": [[11.0, 0.0, 0.0], [-5.5, 9.526, 0.0], [0.0, 0.0, 26.099]], "sites_fractional": [["Mo", 0.2062, 0.7076, 0.0453], ["S", 0.8725, 0.3747, 0.9874], ["S", 0.8739, 0.3762, 0.1067], ["Mo", 0.3739, 0.0438, 0.0452], ["S", 0.0381, 0.7076, 0.9865], ["S", 0.0412, 0.7085, 0.1056], ["Mo", 0.2068, 0.2086, 0.0464], ["S", 0.8714, 0.8745, 0.9875], ["S", 0.8733, 0.8743, 0.1069], ["Mo", 0.3728, 0.5407, 0.0465], ["S", 0.0393, 0.2081, 0.9874], ["S", 0.0411, 0.2094, 0.1065], ["Mo", 0.5415, 0.8753, 0.046], ["S", 0.2059, 0.5398, 0.9866], ["S", 0.2066, 0.5427, 0.1056], ["Mo", 0.5398, 0.3754, 0.0467], ["S", 0.2054, 0.042, 0.9863], ["S", 0.2073, 0.0419, 0.1056], ["Mo", 0.7056, 0.7075, 0.0472], ["S", 0.3735, 0.3748, 0.9868], ["S", 0.3727, 0.3748, 0.1061], ["Mo", 0.8736, 0.0418, 0.0475], ["S", 0.54, 0.7063, 0.9872], ["S", 0.5385, 0.7082, 0.1062], ["Mo", 0.7071, 0.2094, 0.0477], ["S", 0.374, 0.8756, 0.986], ["S", 0.375, 0.8779, 0.1034], ["Mo", 0.8721, 0.5413, 0.0467], ["S", 0.5433, 0.2108, 0.9871], ["S", 0.5382, 0.2082, 0.1062], ["Mo", 0.0393, 0.8748, 0.0464], ["S", 0.7057, 0.5427, 0.9874], ["S", 0.7057, 0.5412, 0.1067], ["Mo", 0.0396, 0.3749, 0.0467], ["S", 0.71, 0.0459, 0.9886], ["S", 0.7059, 0.0413, 0.107], ["O", 0.6428, 0.0567, 0.3414], ["O", 0.5545, 0.0825, 0.2295], ["Ga", 0.8935, 0.0658, 0.69], ["O", 0.3571, 0.1243, 0.7846], ["Ga", 0.2127, 0.2147, 0.4635], ["O", 0.7526, 0.1822, 0.8621], ["Ga", 0.6808, 0.2921, 0.7269], ["Ga", 0.9105, 0.5036, 0.3085], ["O", 0.5735, 0.0828, 0.4547], ["O", 0.6056, 0.8011, 0.3575], ["O", 0.0526, 0.8424, 0.576], ["O", 0.3709, 0.9469, 0.3799], ["Ga", 0.2514, 0.0764, 0.7262], ["O", 0.7228, 0.7215, 0.8478], ["Nb", 0.7363, 0.5818, 0.8137], ["O", 0.9752, 0.9588, 0.6694], ["O", 0.2726, 0.3279, 0.5235], ["Ga", 0.0509, 0.3773, 0.6336], ["Nb", 0.2111, 0.9839, 0.3392], ["Ga", 0.4244, 0.293, 0.8164], ["O", 0.2532, 0.549, 0.4606], ["O", 0.6249, 0.3199, 0.4115], ["O", 0.5607, 0.2947, 0.5132], ["O", 0.4149, 0.6627, 0.8419], ["O", 0.4568, 0.8044, 0.443], ["O", 0.3483, 0.1727, 0.3399], ["O", 0.5631, 0.6218, 0.2609], ["Nb", 0.5828, 0.9479, 0.7454], ["Ga", 0.1191, 0.7894, 0.8029], ["Ga", 0.1463, 0.8405, 0.6335], ["Ga", 0.2127, 0.2385, 0.5879], ["O", 0.0378, 0.0982, 0.5731], ["O", 0.3689, 0.5827, 0.3493], ["O", 0.2434, 0.9004, 0.2796], ["Ga", 0.7701, 0.5864, 0.3714], ["O", 0.8407, 0.4691, 0.499], ["Nb", 0.713, 0.2904, 0.4874], ["O", 0.28, 0.7804, 0.2024], ["O", 0.0996, 0.9191, 0.7587], ["O", 0.0073, 0.7211, 0.6805], ["Ga", 0.9134, 0.8052, 0.2742], ["Ga", 0.146, 0.2875, 0.7761], ["O", 0.7183, 0.9163, 0.7], ["O", 0.8839, 0.7512, 0.4925], ["O", 0.2552, 0.6019, 0.5515], ["O", 0.8183, 0.7624, 0.3893], ["O", 0.0197, 0.3399, 0.5631], ["Ga", 0.6907, 0.2211, 0.3766], ["O", 0.5184, 0.5238, 0.6805], ["Ga", 0.9382, 0.8206, 0.7198], ["O", 0.5418, 0.4736, 0.8004], ["Ga", 0.4069, 0.9209, 0.2484], ["Ga", 0.6019, 0.7962, 0.8461], ["O", 0.471, 0.9553, 0.7972], ["Ga", 0.6141, 0.7098, 0.6982], ["Ga", 0.0784, 0.6867, 0.412], ["O", 0.2169, 0.881, 0.8586], ["O", 0.2632, 0.0182, 0.6612], ["O", 0.7302, 0.1559, 0.744], ["O", 0.0578, 0.3556, 0.3599], ["O", 0.5319, 0.7512, 0.6329], ["Ga", 0.9492, 0.2096, 0.4075], ["Ga", 0.168, 0.424, 0.5177], ["Ga", 0.3266, 0.6393, 0.7812], ["O", 0.2598, 0.4669, 0.7501], ["O", 0.5051, 0.8433, 0.5415], ["O", 0.5094, 0.0591, 0.595], ["O", 0.2179, 0.6627, 0.381], ["O", 0.7742, 0.7075, 0.6224], ["O", 0.0504, 0.9622, 0.3092], ["O", 0.716, 0.9516, 0.8022], ["O", 0.3105, 0.9029, 0.5025], ["O", 0.8929, 0.0373, 0.3823], ["Ga", 0.8834, 0.1364, 0.5701], ["O", 0.0864, 0.294, 0.4562], ["Ga", 0.6252, 0.9706, 0.4915], ["O", 0.4899, 0.2062, 0.8669], ["O", 0.7799, 0.8608, 0.2734], ["Ga", 0.9365, 0.9093, 0.5977], ["O", 0.9375, 0.5728, 0.5895], ["Ga", 0.11, 0.7308, 0.2369], ["O", 0.2686, 0.7795, 0.6201], ["O", 0.4923, 0.7421, 0.7427], ["O", 0.1108, 0.8628, 0.3954], ["O", 0.5151, 0.2259, 0.6964], ["O", 0.6094, 0.9203, 0.8956], ["Ga", 0.8389, 0.1475, 0.8007], ["Ga", 0.6344, 0.732, 0.5801], ["O", 0.9157, 0.547, 0.3809], ["O", 0.1842, 0.683, 0.7675], ["O", 0.7537, 0.1499, 0.5265], ["O", 0.8245, 0.2635, 0.4254], ["O", 0.7588, 0.321, 0.3112], ["O", 0.3122, 0.3556, 0.4076], ["O", 0.2627, 0.3017, 0.8359], ["Ga", 0.5187, 0.4026, 0.5569], ["O", 0.2143, 0.3612, 0.6368], ["O", 0.2475, 0.2409, 0.7264], ["O", 0.7055, 0.3686, 0.7898], ["O", 0.9716, 0.143, 0.753], ["O", 0.4887, 0.9501, 0.6852], ["O", 0.3829, 0.2526, 0.5968], ["Ga", 0.544, 0.6219, 0.3302], ["Nb", 0.8018, 0.5502, 0.635], ["Ga", 0.0163, 0.5818, 0.7245], ["O", 0.5778, 0.4944, 0.3635], ["O", 0.7494, 0.9179, 0.4708], ["Nb", 0.2223, 0.4656, 0.3944], ["O", 0.7544, 0.4922, 0.8737], ["O", 0.896, 0.1873, 0.6412], ["Ga", 0.3853, 0.0232, 0.4492], ["Ga", 0.9696, 0.6668, 0.5263], ["O", 0.0562, 0.5652, 0.2669], ["Ga", 0.3819, 0.0234, 0.8373], ["Ga", 0.4517, 0.3066, 0.3914], ["O", 0.0597, 0.0381, 0.4604], ["O", 0.6509, 0.4064, 0.6055], ["Ga", 0.6853, 0.3064, 0.8562], ["Ga", 0.762, 0.9651, 0.3313], ["O", 0.7813, 0.922, 0.5757], ["O", 0.8391, 0.1165, 0.2753], ["Ga", 0.4489, 0.1554, 0.6345], ["O", 0.9378, 0.6446, 0.7853], ["Nb", 0.8866, 0.8835, 0.4468], ["O", 0.9923, 0.7874, 0.2164], ["O", 0.0786, 0.4925, 0.6843], ["O", 0.8275, 0.6211, 0.301], ["O", 0.7578, 0.6992, 0.7385], ["Ga", 0.3366, 0.4181, 0.6934], ["Ga", 0.6918, 0.1526, 0.2758], ["O", 0.4308, 0.8157, 0.2956], ["Nb", 0.4194, 0.803, 0.3666], ["O", 0.8193, 0.4583, 0.6961], ["O", 0.1022, 0.6678, 0.4808], ["O", 0.346, 0.1638, 0.4431], ["O", 0.0123, 0.3102, 0.8209], ["Nb", 0.3163, 0.7342, 0.4995], ["Nb", 0.4586, 0.8767, 0.6168], ["O", 0.5549, 0.5762, 0.542], ["H", 0.854, 0.0739, 0.2454], ["H", 0.6891, 0.775, 0.2625], ["H", 0.2965, 0.703, 0.1966], ["H", 0.6024, 0.5636, 0.2517], ["H", 0.2992, 0.3973, 0.8483], ["H", 0.6884, 0.087, 0.8778], ["H", 0.5229, 0.8773, 0.9146], ["H", 0.0253, 0.3333, 0.8568]]}, "structure_after_r2scan": {"lattice_angstrom": [[11.0, 0.0, 0.0], [-5.5, 9.526, 0.0], [0.0, 0.0, 26.099]], "sites_fractional": [["Mo", 0.2722, 0.7627, 0.0464], ["S", 0.9396, 0.429, 0.9866], ["S", 0.94, 0.4305, 0.1066], ["Mo", 0.4402, 0.0977, 0.0463], ["S", 0.1059, 0.7628, 0.9862], ["S", 0.105, 0.7624, 0.1055], ["Mo", 0.2734, 0.263, 0.0464], ["S", 0.9394, 0.9296, 0.9867], ["S", 0.9406, 0.9301, 0.1067], ["Mo", 0.44, 0.596, 0.047], ["S", 0.1063, 0.263, 0.9867], ["S", 0.107, 0.2631, 0.1065], ["Mo", 0.607, 0.9298, 0.0468], ["S", 0.2732, 0.596, 0.9868], ["S", 0.2729, 0.5963, 0.1063], ["Mo", 0.6072, 0.4305, 0.0463], ["S", 0.2731, 0.0967, 0.9864], ["S", 0.2734, 0.0963, 0.1063], ["Mo", 0.7736, 0.763, 0.0471], ["S", 0.44, 0.4302, 0.9865], ["S", 0.4403, 0.4292, 0.1064], ["Mo", 0.9401, 0.0964, 0.0469], ["S", 0.6067, 0.7618, 0.9876], ["S", 0.6067, 0.7631, 0.1069], ["Mo", 0.7737, 0.2632, 0.047], ["S", 0.4388, 0.9299, 0.9873], ["S", 0.4402, 0.9309, 0.1057], ["Mo", 0.9391, 0.5962, 0.0462], ["S", 0.6086, 0.2642, 0.9866], ["S", 0.6065, 0.2638, 0.1064], ["Mo", 0.1065, 0.9299, 0.0463], ["S", 0.7732, 0.5977, 0.9865], ["S", 0.7733, 0.596, 0.1066], ["Mo", 0.1062, 0.4295, 0.0467], ["S", 0.7738, 0.0967, 0.9875], ["S", 0.7733, 0.0962, 0.107], ["O", 0.6339, 0.0525, 0.3388], ["O", 0.545, 0.0752, 0.2289], ["Ga", 0.8785, 0.0515, 0.6909], ["O", 0.3443, 0.1083, 0.7829], ["Ga", 0.1914, 0.1939, 0.4641], ["O", 0.7435, 0.1785, 0.8601], ["Ga", 0.657, 0.2756, 0.7263], ["Ga", 0.8995, 0.4995, 0.3065], ["O", 0.5559, 0.0623, 0.4578], ["O", 0.5833, 0.7877, 0.3589], ["O", 0.0325, 0.8264, 0.5748], ["O", 0.3562, 0.9335, 0.3805], ["Ga", 0.2379, 0.0604, 0.725], ["O", 0.7132, 0.7201, 0.8497], ["Nb", 0.716, 0.5781, 0.8145], ["O", 0.957, 0.9424, 0.6696], ["O", 0.254, 0.3107, 0.5232], ["Ga", 0.0371, 0.3637, 0.6346], ["Nb", 0.1972, 0.9739, 0.3397], ["Ga", 0.4302, 0.2851, 0.8104], ["O", 0.2148, 0.5269, 0.4594], ["O", 0.6035, 0.2978, 0.4117], ["O", 0.5424, 0.2788, 0.5123], ["O", 0.4041, 0.6651, 0.8438], ["O", 0.4231, 0.7733, 0.4423], ["O", 0.335, 0.1624, 0.3396], ["O", 0.5454, 0.6089, 0.2631], ["Nb", 0.5655, 0.936, 0.7461], ["Ga", 0.1016, 0.7715, 0.8031], ["Ga", 0.1256, 0.8205, 0.6321], ["Ga", 0.1965, 0.2244, 0.5883], ["O", 0.0212, 0.083, 0.5744], ["O", 0.3487, 0.5644, 0.3487], ["O", 0.2322, 0.8943, 0.2797], ["Ga", 0.7551, 0.5764, 0.37], ["O", 0.8237, 0.4532, 0.4991], ["Nb", 0.695, 0.2743, 0.4863], ["O", 0.2714, 0.7832, 0.2004], ["O", 0.086, 0.9024, 0.758], ["O", 0.9881, 0.7035, 0.6802], ["Ga", 0.8991, 0.7982, 0.2746], ["Ga", 0.1364, 0.2716, 0.7762], ["O", 0.7004, 0.9054, 0.6994], ["O", 0.8578, 0.7305, 0.4917], ["O", 0.2419, 0.5815, 0.5505], ["O", 0.7987, 0.7505, 0.3877], ["O", 0.0038, 0.3254, 0.5642], ["Ga", 0.6832, 0.2186, 0.373], ["O", 0.5068, 0.5107, 0.6824], ["Ga", 0.9236, 0.8061, 0.7201], ["O", 0.5215, 0.4771, 0.8041], ["Ga", 0.397, 0.9153, 0.2487], ["Ga", 0.591, 0.7947, 0.8472], ["O", 0.4569, 0.9432, 0.7986], ["Ga", 0.5987, 0.6983, 0.6986], ["Ga", 0.0605, 0.6709, 0.4116], ["O", 0.1987, 0.8653, 0.8586], ["O", 0.2435, 0.9983, 0.6594], ["O", 0.7144, 0.1467, 0.7443], ["O", 0.0385, 0.3358, 0.3605], ["O", 0.5134, 0.7334, 0.6337], ["Ga", 0.929, 0.1918, 0.4085], ["Ga", 0.1474, 0.4043, 0.5171], ["Ga", 0.3134, 0.6253, 0.7827], ["O", 0.249, 0.4534, 0.7511], ["O", 0.4894, 0.8222, 0.5424], ["O", 0.4983, 0.0417, 0.5956], ["O", 0.1944, 0.6438, 0.3779], ["O", 0.7558, 0.6919, 0.6225], ["O", 0.0367, 0.9533, 0.3098], ["O", 0.7041, 0.9436, 0.8012], ["O", 0.299, 0.89, 0.5049], ["O", 0.8715, 0.0201, 0.383], ["Ga", 0.869, 0.1237, 0.5717], ["O", 0.065, 0.2704, 0.4573], ["Ga", 0.6127, 0.9606, 0.4972], ["O", 0.4711, 0.189, 0.8687], ["O", 0.7609, 0.8478, 0.275], ["Ga", 0.9173, 0.8931, 0.5982], ["O", 0.9186, 0.5585, 0.5898], ["Ga", 0.1015, 0.7312, 0.2358], ["O", 0.2487, 0.7615, 0.6169], ["O", 0.4797, 0.7308, 0.7442], ["O", 0.0935, 0.8456, 0.3938], ["O", 0.493, 0.2063, 0.6941], ["O", 0.6118, 0.9265, 0.8959], ["Ga", 0.8281, 0.1396, 0.7999], ["Ga", 0.6143, 0.7176, 0.5792], ["O", 0.8971, 0.533, 0.38], ["O", 0.168, 0.666, 0.7682], ["O", 0.7415, 0.1396, 0.5276], ["O", 0.8065, 0.25, 0.4248], ["O", 0.7501, 0.316, 0.3086], ["O", 0.2955, 0.3415, 0.4093], ["O", 0.2524, 0.2724, 0.8323], ["Ga", 0.5029, 0.3862, 0.5567], ["O", 0.202, 0.3502, 0.6367], ["O", 0.2321, 0.2245, 0.7242], ["O", 0.6382, 0.3349, 0.7896], ["O", 0.9587, 0.1304, 0.7532], ["O", 0.4625, 0.9291, 0.6864], ["O", 0.365, 0.2339, 0.5954], ["Ga", 0.5265, 0.6084, 0.3326], ["Nb", 0.7836, 0.5349, 0.6358], ["Ga", 0.9984, 0.5658, 0.7255], ["O", 0.5622, 0.4801, 0.3645], ["O", 0.7256, 0.8996, 0.4711], ["Nb", 0.2033, 0.4479, 0.3942], ["O", 0.7401, 0.4796, 0.8706], ["O", 0.8821, 0.1743, 0.6425], ["Ga", 0.3702, 0.0084, 0.4505], ["Ga", 0.9473, 0.6505, 0.526], ["O", 0.0469, 0.5647, 0.2656], ["Ga", 0.3624, 0.0106, 0.8378], ["Ga", 0.4341, 0.2922, 0.3921], ["O", 0.0376, 0.0166, 0.4612], ["O", 0.6337, 0.3908, 0.6059], ["Ga", 0.6647, 0.2921, 0.8571], ["Ga", 0.7414, 0.9516, 0.3319], ["O", 0.763, 0.9079, 0.5761], ["O", 0.8316, 0.1086, 0.2748], ["Ga", 0.4278, 0.1339, 0.6325], ["O", 0.9189, 0.6262, 0.7855], ["Nb", 0.8629, 0.8658, 0.4469], ["O", 0.9795, 0.7837, 0.2163], ["O", 0.0621, 0.479, 0.6849], ["O", 0.8129, 0.6123, 0.2999], ["O", 0.7427, 0.6899, 0.7401], ["Ga", 0.3237, 0.4044, 0.6937], ["Ga", 0.6866, 0.1468, 0.2734], ["O", 0.4135, 0.804, 0.2953], ["Nb", 0.3951, 0.7846, 0.3662], ["O", 0.7985, 0.4428, 0.6983], ["O", 0.0849, 0.6597, 0.4809], ["O", 0.3235, 0.1434, 0.4422], ["O", 0.0037, 0.3004, 0.8201], ["Nb", 0.2957, 0.7171, 0.4999], ["Nb", 0.4396, 0.8582, 0.6183], ["O", 0.5387, 0.5596, 0.5421], ["H", 0.8541, 0.0721, 0.245], ["H", 0.6705, 0.761, 0.2642], ["H", 0.2864, 0.7067, 0.1905], ["H", 0.5817, 0.5488, 0.253], ["H", 0.2776, 0.355, 0.8529], ["H", 0.6827, 0.0817, 0.8768], ["H", 0.5237, 0.8939, 0.9136], ["H", 0.0149, 0.3308, 0.8552]]}, "definitions": "The barrier for holes is the channel's valence edge less the insulator's, and that for electrons is the insulator's conduction edge less the channel's. By our own rule, the glass's valence edge passes over one filled level for every 20 anions, which in oxides usually puts it 0.2 to 0.7 eV under the highest, and with nitrogen can put it further. Its conduction edge passes over up to as many empty levels that are spread over fewer than ten atoms.", "run_times": ["r²SCAN and HSE06 on the channel in our DFT code, 2 runs (3 to 12 atoms): 8 to 30 s each on 16 vCPUs (AMD EPYC, Intel Xeon).", "melt, quench and vibrations of the glass with PET-MAD, 6 runs (119 atoms): 2,538 to 2,994 s each on 4 vCPUs (AMD EPYC).", "r²SCAN relaxation of the glass in our DFT code, 6 runs (119 atoms): 226 to 784 s each on 16 vCPUs (AMD EPYC).", "levels of the glass in our DFT code, once with HSE06 and twice with dielectric-dependent PBE0, 6 runs (119 atoms): 378 to 863 s each on 16 vCPUs (AMD EPYC, Intel Xeon).", "melt and quench of the film with PET-MAD, 16 runs (147 atoms): 2,465 to 3,676 s each on 4 vCPUs (AMD EPYC).", "relaxation of the sheet on the film with PET-MAD and D3, 16 runs (183 atoms): 520 to 2,591 s each on 4 vCPUs (AMD EPYC).", "r²SCAN+rVV10 relaxation of the stack in our DFT code, 16 runs (183 atoms): 68 to 281 s each on 16 vCPUs (AMD EPYC, Intel Xeon)."]}